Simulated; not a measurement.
{"title": "Dissociative adsorption, on Ru(0001), with a quarter layer of O in hcp hollows (2×2): SiH₃(NiPr₂) dissociates at its bond to NiPr₂", "sort": "dissociative adsorption", "process": "Steps of this sort occur in chemical vapour and atomic layer deposition. These molecules and this surface are one of many combinations that were calculated for comparison, and need not be a working process.", "equation": "SiH₃(NiPr₂) → SiH₃* + NiPr₂*", "notation": "A star marks what is bound to the surface. NiPr₂ is diisopropylamido.", "surface": "Ru(0001), with a quarter layer of O in hcp hollows (2×2)", "molecules": ["SiH₃(NiPr₂), (diisopropylamino)silane (DIPAS)"], "series": [{"series": "on several surfaces: SiH₃(NiPr₂) dissociates at its bond to NiPr₂", "what_changes": "the surface", "here": "Ru(0001), with a quarter layer of O in hcp hollows (2×2)"}], "method": {"slab": "The slab was cut from the bulk crystal, with 4 atomic layers. The lowest 2 are held at the bulk's places. The cell has r²SCAN+rVV10's own lattice constants. For this record DFT relaxed all but the 32 held atoms of the slab's 68 (Ru₆₄O₄), in a periodic cell of 10.79 by 10.79 Å at 120° (1.01 nm²) that is 25 Å high.", "dft": "Plane-wave PAW DFT in our DFT code, with a cutoff of 540 eV (around which the plane waves fade out), a 3×3 mesh of k-points shifted from Γ by 0.5 and 0.5 of a step, Gaussian smearing of 0.2 eV and a dipole correction. Each gas is one molecule in a box, at the same cutoff. Structures were converged on r²SCAN+rVV10's own forces, to 0.03 eV/Å unless a doubt says otherwise, by our optimiser, in which a learned potential only chooses the next point. Each energy is then a single point with a search for lower electronic states, magnetic ones included. The values in rev-vdW-DF2 and RPBE are such single points on r²SCAN+rVV10's structures, and not those methods' own minima or saddles. RPBE has no dispersion term, so can put a state that dispersion binds, as it does a large adsorbed molecule, far too high.", "search": "Paths were searched with the potential PET-MAD (PET-MAD-S 1.6, learned from r²SCAN without spin), with D3(BJ) added. From 9 choices of reacting atoms it relaxed 201 poses with the bonds half made, tried to climb from 20 of them to saddles, and drove the bonds from 52 other starts, and found 1 path. The choices were of these sorts: with the molecule's Si brought to an O atom bonded to three Ru, and its N to a Ru atom bonded to nine Ru; with the molecule's Si brought to an O atom bonded to three Ru, and its N to a Ru atom bonded to one O and nine Ru; over one Ru atom; with the molecule's Si brought to a Ru atom bonded to one O and nine Ru, and its N to a Ru atom bonded to nine Ru; with the molecule's Si brought to a Ru atom bonded to nine Ru, and its N to a Ru atom bonded to one O and nine Ru; with the molecule's Si brought to a Ru atom bonded to one O and nine Ru, and its N to a Ru atom bonded to one O and nine Ru; with only the ligand brought to a Ru atom bonded to nine Ru. A second learned potential made 134 further searches for saddles and relaxed 200 poses of the adsorbed gas. 3 of the lowest paths were then tried in DFT. The record gives one that runs downhill from the gas if there is one, and otherwise the lowest, preferring those without side reactions. Each saddle has a negative curvature in DFT, and was followed down on both sides. A lower path, or another reaction altogether, may exist. Any barrier between the gas and the path's start wasn't searched for in DFT.", "zero_point_terms": "They are harmonic, from the vibrations of 11 atoms at and around the reacting bonds, with all the others held. Each is for r²SCAN+rVV10's own states, and needn't suit a method whose value is between others. None is given for a value whose free molecule isn't wholly among those atoms. ", "warnings": "The optimiser's points go through the program's interface for dynamics, which can warn of a trajectory's energy whenever the search jumps to an unrelated structure. A real change of electronic state at a given structure shows against its single point, and is then listed as a doubt."}, "known_errors": ["This sort of step missed our check against measurements. Against 10 barriers from the gas to the dissociation of H₂, CH₄ and NH₃ on elemental metals, derived from experiments, r²SCAN+rVV10 was off by 0.34 eV on average (55% of their mean size), and too low in 9. Of 24 differences over 0.3 eV between those cases, r²SCAN+rVV10 had the right sign in 24, and was off by 0.26 eV (35%) on average. Most of the references are for a rigid face, where ours relaxes. That of H₂ on Ru is on the way in from the gas, where ours is a later saddle. No precursor was checked.", "In 97 random steps of this kind, searched with one potential, a second search with twice the tries found a path more than 0.1 eV lower, or one with no barrier, in 16, where barriers averaged 0.9 eV. Three slower ones hadn't ended, and neither search can find a mechanism that wasn't among its routes.", "On our structures, mostly of non-metals, VASP's single points repeated 133 of r²SCAN+rVV10's barriers to 0.008 eV on average (1% of their mean size), and 159 reaction energies to 0.012 eV (1%). A finer k-mesh moved such values by under 0.01 eV on average (under 1%), and by 0.17 eV at most.", "Energies are electronic ones, extrapolated to no smearing, with no zero-point, thermal or entropy terms and no spin–orbit coupling. They hold for this slab and coverage, and the slab's size wasn't varied for this case."], "doubts": ["Some of these results are doubtful; see the notes after them."], "reacting_bonds": {"site_and_mechanism": "with the molecule's Si brought to a Ru atom bonded to one O and nine Ru, and its N to a Ru atom bonded to one O and nine Ru", "bonds_to_break": ["Si69–N76"], "pairs_that_the_search_drew_together": ["Si69–Ru52", "N76–Ru53"]}, "outcome": "One saddle was found on the path.", "values": [{"quantity": "barrier", "definition": "The energy of the saddle less that of the adsorbed complex. The path itself starts 0.27 eV above the latter, and no barrier between those two was calculated.", "eV": {"r²SCAN+rVV10": 0.45, "rev-vdW-DF2": 0.64, "RPBE": 1.61}, "agreement": "The slab's 2 methods with dispersion span 0.19 eV, or 42% of r²SCAN+rVV10's value.", "zero_point_term_to_add_eV": {"r²SCAN+rVV10": -0.12}}, {"quantity": "saddle's energy from the gas", "definition": "The energy of the saddle less that of the reactants apart. It's negative where the saddle lies below the gas's level.", "eV": {"r²SCAN+rVV10": -1.13, "rev-vdW-DF2": -0.72, "RPBE": 1.47}, "agreement": "The slab's 2 methods with dispersion agree on the sign, and span 0.41 eV, or 36% of r²SCAN+rVV10's value. RPBE, without dispersion, has the opposite sign to r²SCAN+rVV10."}, {"quantity": "reverse barrier, with further reactions", "definition": "The energy of the saddle less that of the path's end. It isn't that of the equation as written, since other bonds have changed too (in the path's end, Ru51–Si69, Ru52–H72, Ru56–Si69 and O66–Si69 formed, and Si69–H72 parted).", "eV": {"r²SCAN+rVV10": 0.12, "rev-vdW-DF2": 0.11, "RPBE": 0.32}, "agreement": "The slab's 2 methods with dispersion span 0.01 eV, or 8% of r²SCAN+rVV10's value.", "zero_point_term_to_add_eV": {"r²SCAN+rVV10": -0.01}}, {"quantity": "adsorption energy", "definition": "The energy of the adsorbed complex less that of the reactants apart. It's negative where the gas binds, before it reacts. Only places near the reacting sites were searched.", "eV": {"r²SCAN+rVV10": -1.58, "rev-vdW-DF2": -1.36, "RPBE": -0.14}, "agreement": "The slab's 2 methods with dispersion agree on the sign, and span 0.22 eV, or 14% of r²SCAN+rVV10's value. RPBE, without dispersion, has the same sign as r²SCAN+rVV10."}, {"quantity": "reaction energy, with further reactions", "definition": "The energy of the path's end less that of the reactants apart. It's negative where the step releases energy. The product is the minimum in which this path ends, and may not be the lowest. It isn't that of the equation as written, since other bonds have changed too (in the path's end, Ru51–Si69, Ru52–H72, Ru56–Si69 and O66–Si69 formed, and Si69–H72 parted).", "eV": {"r²SCAN+rVV10": -1.25, "rev-vdW-DF2": -0.83, "RPBE": 1.15}, "agreement": "The slab's 2 methods with dispersion agree on the sign, and span 0.42 eV, or 34% of r²SCAN+rVV10's value. RPBE, without dispersion, has the opposite sign to r²SCAN+rVV10."}], "notes": ["No rate is given, since the barrier or the vibrations that were calculated don't support one."], "states": {"about": "All of these are r²SCAN+rVV10's, unless a key names another method. An atom's number is its place in the cell, and a bonded neighbour is any atom within about 1.3 times the sum of the covalent radii, which at a saddle can be a mere contact. Energies count from the surface before the step, with any arriving gas far away. An imaginary wavenumber is from DFT's curvature along a direction that the optimiser's model gave, so its size is a lower limit. Stiff vibrations are the harmonic ones above 1300 cm⁻¹, of the atoms around the reacting bonds alone. Atoms' moments are Hirshfeld's. Where a molecule has no bound empty level, its LUMO is a state of its box. A d band's centre is taken from 10 eV below the Fermi level to 5 eV above. The dipole is the whole cell's, and is positive where its positive end is on top.", "in_order": [{"state": "the surface before the step", "is": "a minimum", "bonded_neighbours_Å": {"Ru52": "O66 2.00, 9 Ru at 2.54 to 2.86", "Ru53": "O67 2.00, 9 Ru at 2.54 to 2.86"}, "bader_charges_e": {"Ru52": 0.24, "Ru53": 0.24}, "work_function_eV": 5.29, "d_band_centres_from_the_fermi_level_eV": {"Ru52": -1.88, "Ru53": -1.88}, "dipole_e_Å": -0.09}, {"state": "the arriving gas", "is": "a molecule of SiC₆H₁₇N", "lengths_Å": {"Si69–N76": 1.72}, "stiff_vibrations_per_cm": [1375, 1408, 2146, 2210, 2216, 3000, 3030], "bonded_neighbours_Å": {"Si69": "H71 1.48, H72 1.48, H70 1.49, N76 1.72", "N76": "C74 1.47, C77 1.47, Si69 1.72"}, "bader_charges_e": {"Si69": 2.9, "N76": -1.54}, "homo_lumo_gap_eV": {"r²SCAN+rVV10": 4.97}}, {"state": "the adsorbed complex", "is": "a minimum off the path, the lowest that was found with the gas whole, which may lie at another site", "energy_eV": -1.58, "lengths_Å": {"Si69–N76": 1.7, "H72–Ru64": 1.73, "Si69–Ru64": 2.95}, "stiff_vibrations_per_cm": [1381, 1423, 1790, 2225, 2263, 3022, 3039], "bonded_neighbours_Å": {"Ru64": "H72 1.73, 9 Ru at 2.59 to 2.72, Si69 2.95", "Si69": "H71 1.47, H70 1.48, H72 1.61, N76 1.70, Ru64 2.95", "H72": "Si69 1.61, Ru64 1.73", "N76": "C77 1.47, C74 1.48, Si69 1.70"}, "bader_charges_e": {"Ru64": 0.0, "Si69": 2.84, "H72": -0.59, "N76": -1.53, "sum over the atoms from the gas": 0.16}, "work_function_eV": 4.24, "dipole_e_Å": 0.5, "other_bonds_since_the_reactants": "Ru64–Si69 and Ru64–H72 formed"}, {"state": "the path's start", "is": "a minimum", "energy_eV": -1.31, "lengths_Å": {"Si69–N76": 1.98, "Si69–Ru52": 2.55, "N76–Ru53": 2.4}, "other_bonds_since_the_reactants": "Ru49–H83, Ru52–H72, Ru56–Si69, Ru56–H71 and O66–Si69 formed, and Ru52–O66 and Ru63–O66 parted"}, {"state": "the saddle", "is": "a saddle", "energy_eV": -1.13, "lengths_Å": {"Si69–N76": 2.56, "Si69–Ru52": 2.44, "N76–Ru53": 2.19}, "imaginary_wavenumber_per_cm": 107, "stiff_vibrations_per_cm": [1325, 1691, 1753, 2229, 2622, 2972], "bonded_neighbours_Å": {"Ru52": "H72 1.68, Si69 2.44, 9 Ru at 2.62 to 2.77", "Ru53": "O67 2.02, N76 2.19, 9 Ru at 2.64 to 2.90", "Si69": "H70 1.48, H71 1.71, H72 1.82, O66 1.65, Ru52 2.44, Ru56 2.56", "N76": "C74 1.46, C77 1.50, Ru53 2.19"}, "bader_charges_e": {"Ru52": -0.1, "Ru53": 0.46, "Si69": 2.48, "N76": -1.01, "sum over the atoms from the gas": 0.72}, "work_function_eV": 4.4, "dipole_e_Å": 0.4, "other_bonds_since_the_reactants": "Ru49–H83, Ru52–H72, Ru56–Si69, Ru56–H71 and O66–Si69 formed, and Ru52–O66, Ru63–O66 and Si69–H72 parted"}, {"state": "the path's end", "is": "a minimum", "energy_eV": -1.25, "lengths_Å": {"Si69–N76": 3.14, "Si69–Ru52": 2.41, "N76–Ru53": 2.0}, "stiff_vibrations_per_cm": [1305, 1324, 1749, 1824, 2223, 2770, 2972], "bonded_neighbours_Å": {"Ru52": "H72 1.66, Si69 2.41, 9 Ru at 2.60 to 2.80", "Ru53": "N76 2.00, O67 2.06, 9 Ru at 2.61 to 3.12", "Si69": "H70 1.48, H71 1.75, O66 1.62, Ru52 2.41, Ru56 2.50, Ru51 2.61", "N76": "C74 1.46, C77 1.50, Ru53 2.00"}, "bader_charges_e": {"Ru52": -0.17, "Ru53": 0.52, "Si69": 2.38, "N76": -0.94, "sum over the atoms from the gas": 0.89}, "moments_muB": {"cell": 0.37, "Ru52": -0.01, "Ru53": 0.2, "Si69": 0.0, "N76": 0.16}, "work_function_eV": 4.25, "dipole_e_Å": 0.49, "other_bonds_since_the_reactants": "Ru51–Si69, Ru52–H72, Ru56–Si69, Ru56–H71 and O66–Si69 formed, and Ru52–O66, Ru63–O66 and Si69–H72 parted"}]}, "structures": {"about": "Positions in Å of the reacting groups and the atoms that hold them, with the vacuum along +z. The slab is periodic in its plane, so two bonded atoms may be printed a cell apart. The minima and saddles are r²SCAN+rVV10's.", "the path's start": "Ru49 -4.01 10.09 12.35; Ru51 -1.32 5.44 12.35; Ru52 -2.76 7.79 12.32; Ru53 -1.40 10.05 12.54; Ru56 -0.01 7.76 12.32; O66 -1.52 5.75 14.26; Si69 -1.48 7.44 14.51; H70 -1.38 7.24 15.98; H71 0.12 7.63 14.02; H72 -3.17 7.53 13.95; C73 -3.04 11.41 15.36; C74 -2.98 9.90 15.15; C75 -3.83 9.15 16.19; N76 -1.62 9.38 14.83; C77 -0.61 9.91 15.83; C78 -1.03 9.74 17.30; C79 0.79 9.30 15.73; H80 -2.46 11.95 14.58; H81 -4.07 11.74 15.32; H82 -2.62 11.73 16.32; H83 -3.56 9.68 14.23; H84 -3.59 9.42 17.22; H85 -3.73 8.07 16.09; H86 -4.87 9.42 16.01; H87 -0.51 10.97 15.63; H88 -1.26 8.70 17.54; H89 -1.87 10.36 17.59; H90 -0.18 10.04 17.92; H91 1.22 9.32 14.73; H92 1.45 9.90 16.37; H93 0.83 8.28 16.10", "the saddle": "Ru49 -4.01 10.10 12.36; Ru51 -1.33 5.41 12.30; Ru52 -2.76 7.78 12.37; Ru53 -1.39 10.08 12.64; Ru56 -0.02 7.76 12.34; O66 -1.43 5.55 14.30; Si69 -1.47 7.20 14.36; H70 -1.50 7.44 15.82; H71 0.15 7.63 14.02; H72 -3.22 7.49 13.96; C73 -3.19 11.67 15.27; C74 -3.04 10.16 15.10; C75 -3.86 9.40 16.16; N76 -1.68 9.71 14.79; C77 -0.68 10.19 15.80; C78 -1.15 10.06 17.26; C79 0.67 9.48 15.75; H80 -2.63 12.22 14.48; H81 -4.23 11.97 15.25; H82 -2.75 12.02 16.21; H83 -3.63 9.86 14.20; H84 -3.70 9.76 17.17; H85 -3.64 8.33 16.13; H86 -4.92 9.54 15.92; H87 -0.50 11.26 15.62; H88 -1.44 9.03 17.49; H89 -1.97 10.72 17.53; H90 -0.31 10.32 17.89; H91 1.09 9.38 14.76; H92 1.37 10.06 16.35; H93 0.60 8.48 16.19", "the path's end": "Ru49 -4.01 10.09 12.38; Ru51 -1.33 5.40 12.30; Ru52 -2.76 7.81 12.41; Ru53 -1.45 10.12 12.88; Ru56 -0.02 7.78 12.35; O66 -1.39 5.47 14.34; Si69 -1.43 7.09 14.28; H70 -1.48 7.63 15.66; H71 0.21 7.63 14.01; H72 -3.26 7.54 13.97; C73 -3.48 11.86 15.40; C74 -3.15 10.38 15.25; C75 -3.77 9.53 16.37; N76 -1.76 10.16 14.86; C77 -0.73 10.55 15.87; C78 -1.18 10.61 17.33; C79 0.52 9.67 15.88; H80 -3.15 12.43 14.52; H81 -4.56 12.01 15.50; H82 -2.98 12.31 16.26; H83 -3.72 10.00 14.37; H84 -3.64 9.96 17.36; H85 -3.35 8.52 16.37; H86 -4.84 9.45 16.18; H87 -0.41 11.57 15.59; H88 -1.46 9.62 17.70; H89 -1.99 11.30 17.54; H90 -0.32 10.95 17.91; H91 0.87 9.38 14.90; H92 1.33 10.21 16.38; H93 0.33 8.75 16.45"}, "notes_on_the_results": {"doubts": ["By the path's end, Ru51–Si69, Ru52–H72, Ru56–Si69 and O66–Si69 formed, and Si69–H72 parted too. The equation doesn't show that, and the energies include it.", "One of the potential's lowest adsorbed complexes reacted as DFT relaxed it, by this step or another, so there may be a way with no barrier, or a deeper well before the saddle."]}, "run_times": ["search for the step's paths with the learned potential PET-MAD and D3(BJ) (93 atoms): 7,349 s on 16 vCPUs (AMD EPYC).", "first guesses at the step's saddles with the learned potential PET-MAD and D3(BJ) (93 atoms): 364 s on 16 vCPUs (AMD EPYC).", "searches for saddles and their ends with a learned potential, and not DFT, 3 runs (93 atoms): 21 to 438 s each on one shared H100.", "turning groups about their bonds, with no energies: 3 s on 4 vCPUs (AMD EPYC).", "relaxations with a learned potential, and not DFT, 2 runs (93 atoms): 39 to 67 s each on one shared H100.", "checks of the proposed structures with the learned potential PET-MAD and D3(BJ), 2 runs (93 atoms): 28 to 248 s each on 8 vCPUs (AMD EPYC, Intel Xeon).", "r²SCAN+rVV10 relaxation in our DFT code, with the learned potential PET-MAD choosing the steps, 9 runs (68 to 93 atoms): 155 to 1,925 s each on 16 vCPUs (AMD EPYC, Intel Xeon).", "r²SCAN+rVV10 single point in our DFT code, with a search for lower electronic states, 12 runs (68 to 93 atoms): 676 to 2,522 s each on 16 vCPUs (AMD EPYC, AMD EPYC 9755, Intel Xeon).", "r²SCAN+rVV10 relaxation of a molecule in our DFT code, with the learned potential PET-MAD choosing the steps (25 atoms): 45 s on 8 vCPUs (AMD EPYC).", "r²SCAN+rVV10 single point of a molecule in our DFT code, with a search for lower electronic states (25 atoms): 52 s on 8 vCPUs (AMD EPYC).", "r²SCAN+rVV10 search for saddles and their ends in our DFT code, with the learned potential PET-MAD choosing the steps (93 atoms): 4,441 s on 16 vCPUs (Intel Xeon).", "search for the lowest product with the learned potential PET-MAD and D3(BJ) (93 atoms): 792 s on 16 vCPUs (AMD EPYC).", "rev-vdW-DF2 single point of a molecule in our DFT code, with a search for lower electronic states (25 atoms): 30 s on 8 vCPUs (AMD EPYC).", "RPBE single point of a molecule in our DFT code, with a search for lower electronic states (25 atoms): 18 s on 8 vCPUs (AMD EPYC).", "rev-vdW-DF2 single point in our DFT code, with a search for lower electronic states (68 atoms): 278 s on 16 vCPUs (AMD EPYC).", "RPBE single point in our DFT code, with a search for lower electronic states (68 atoms): 308 s on 16 vCPUs (AMD EPYC).", "rev-vdW-DF2 single points on 3 structures in our DFT code, with a search for lower electronic states (93 atoms): 1,174 s on 32 vCPUs (AMD EPYC 9755).", "RPBE single points on 3 structures in our DFT code, with a search for lower electronic states (93 atoms): 2,394 s on 32 vCPUs (Intel Xeon).", "r²SCAN+rVV10 force constants by finite differences in our DFT code, 4 runs (68 to 93 atoms): 353 to 8,136 s each on 16 vCPUs (AMD EPYC, Intel Xeon).", "r²SCAN+rVV10 force constants by finite differences in our DFT code (25 atoms): 403 s on 8 vCPUs (AMD EPYC)."]}